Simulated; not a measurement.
{"formula": "SrAgAsO4", "space_group": "Cmcm", "property": "point defect", "of": {"defect": "Sr vacancy"}, "method": {"name": "HSE06 supercell at one k-point, with the atoms held where r²SCAN left them after a search in PBEsol, and corrected for its size", "program": "VASP 6.6.1, with our DFT code for the band gap and the permittivities, and pydefect 0.10.1 for the correction"}, "notes": ["Charges from +2 to −2 were calculated, in a supercell of 84 atoms whose images lie 9.7 Å apart. There, at one mean-value k-point, away from Γ, VASP relaxed 22 defect structures with PBEsol, and then, with r²SCAN, the best at each charge that the defect held. A relaxation stops, often at its first step in the second functional, once it is predicted to gain under 4 meV more in the first or 8 meV in the second, and that gain is counted. One that runs out of steps may have up to 50 meV left. The size correction (after Kumagai and Oba) uses a static permittivity of 7.4 to 13.7 by axis.", "The remaining notes are on the crystal's structure and ground state.", "r²SCAN puts Cu's and Ag's filled d levels too high, so such a compound's gap is typically 0.8 to 1.5 eV too narrow, and can close."], "caution": "Some of these results are doubtful; see the notes after them.", "structure": {"cell": {"a": 6.1, "b": 9.677, "c": 7.206}, "sites": [["Ag", "4c", 0, 0.3146, 0.25], ["Sr", "4a", 0, 0, 0], ["As", "4c", 0, 0.647, 0.25], ["O", "8f", 0, 0.2521, 0.5593], ["O", "8g", 0.2231, 0.541, 0.25]], "relaxed_in": "r²SCAN", "starting_structure": "a calculated one, made by putting other elements into a structure from the Materials Project or the Crystallography Open Database and relaxing it with the learned potential PET-OMat"}, "values": {"stable_charges": null, "transition_levels": null}, "ground_state": {"method": "r²SCAN", "program": "our DFT code", "energy_above_hull_meV_per_atom": 37, "magnetic_order": "none"}, "notes_on_the_results": {"notes": ["VASP then ran HSE06 on four of the defect's structures and on the perfect cell, with the atoms held. Those are the states that were stable in r²SCAN or might become so, and the hybrid hasn't tested any other charge. The valence-band top is the perfect cell's highest level, moved by r²SCAN's step from its k-point to the true top, and the gap of 3.1 eV is HSE06's by our DFT code.", "Its levels in HSE06 aren't settled, since not every run finished soundly.", "Counting from the valence-band top, the study from r²SCAN's energies, in the same gap, has (+1/0) at 0.67 eV; (0/−1) at 0.78 eV; (−1/−2) at 1.03 eV. Not all of that study's levels are settled.", "These further numbers aren't settled. By HSE06's own states, at 0 and −2, (0/−2) lies 0.38 eV above the valence-band top."], "on_the_method": {"known_error": "This sort of defect wasn't checked systematically, but donors' levels deeper than 0.1 eV were 0.3 eV from measured ones on average, and anion vacancies' 0.5 eV."}}, "run_times": {"this_property": ["Our DFT code, r²SCAN single point (14 atoms, 48 k-points): 7 s on 4 vCPUs (Intel Xeon).", "Our DFT code, HSE06 single point with band energies (14 atoms, 48 k-points, bands at 3 k-points): 52 s on 16 vCPUs (AMD EPYC).", "Our DFT code, r²SCAN single point with band energies (14 atoms, 90 k-points, bands at 4 k-points): 12 s on 4 vCPUs (Intel Xeon).", "Our DFT code, r²SCAN DFPT Γ-point phonons, permittivity and Born charges with their ground state (14 atoms, 72 k-points, further k-points of its own for the field's response): 6.0 min on 4 vCPUs (AMD EPYC 7R43).", "pydefect, finite-size charge corrections, 24 runs: 2 to 8 s each on 4 vCPUs, summing to 72 s.", "Its runs, timed or not, include those on the perfect crystal, and the semilocal search for the defect's structures."]}}